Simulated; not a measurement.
{"title": "Selective deposition: Ru(tmm)(CO)₃ [tricarbonyl(trimethylenemethane)ruthenium] on a layer of the inhibitor Hacac [acetylacetone (enol)] on amorphous Al₂O₃ with 7.2 OH per nm²", "layer": {"each_molecule_binds_by": "Hacac + OH* → C₅H₇O₂* + H₂O", "molecules_in_the_full_cell": 4, "molecules_per_nm2": 3.6, "note": "The layer is taken as given here, whether or not it would form and last at a process's temperature."}, "notation": "A star marks what is bound to the surface, and an inhibitor's group is written as its formula in square brackets.", "series": [{"series": "Selective deposition: Ru(tmm)(CO)₃ [tricarbonyl(trimethylenemethane)ruthenium] on a layer of Hacac [acetylacetone (enol)] on each surface", "what_changes": "the surface"}, {"series": "Selective deposition: each precursor on a layer of Hacac [acetylacetone (enol)] on amorphous Al₂O₃ with 7.2 OH per nm²", "what_changes": "the precursor"}, {"series": "Selective deposition: Ru(tmm)(CO)₃ [tricarbonyl(trimethylenemethane)ruthenium] on a layer of each inhibitor on amorphous Al₂O₃ with 7.2 OH per nm²", "what_changes": "the inhibitor"}], "method": {"slab": "The slab was cut from a glass that the learned potential PET-MAD-S 1.6 quenched from the melt, and that r²SCAN+rVV10 relaxed to zero stress. Its lower part is held, and carries three split water molecules. That potential placed the water, and annealed the slab, and r²SCAN+rVV10 then chose among several forms. Learned potentials proposed the layer's packing. For this record DFT relaxed all but the 52 held atoms of the slab's 159 (Al₃₆C₂₀H₃₈O₆₅), in a periodic cell of 10.36 by 10.70 Å at 90° (1.11 nm²) that is 35 Å high. Those atoms and that height are the full layer's.", "dft": "Plane-wave PAW DFT, with a cutoff of 540 eV (around which the plane waves fade out), the Γ point alone, Gaussian smearing of 0.01 eV and a dipole correction. Each gas is one molecule in a box, at the same cutoff. Structures were converged on r²SCAN+rVV10's own forces, to 0.05 eV/Å, or at worst 0.1, unless a doubt says otherwise, by our optimiser, in which a learned potential only chooses the next point. Each energy is then a single point with a search for lower electronic states, magnetic ones included. The values in HSE06-D3(BJ), optB88-vdW, rev-vdW-DF2 and ωB97M-V are such single points on r²SCAN+rVV10's structures, and not those methods' own minima or saddles.", "search": "The structures were proposed by the potential PET-MAD (PET-MAD-S 1.6, learned from r²SCAN without spin), with D3(BJ) added. For binding, the whole precursor was dropped on the layer from up to 32 starts, and the lowest were briefly annealed with the layer. A reaction's own start counts as bound too, unless the potential's way in to it has a hump that would hinder it. A lower start behind such a hump is noted, or listed as a reaction if it binds by over 1.8 eV. Each search's energies count from the lowest, in DFT, of a few forms of the layer alone, among them any lower one that it had itself made. These reactions were searched, unless a note says otherwise: the sort that is fastest on the clean face and up to two others, at the roomiest places that the layer leaves, and the likeliest of a few sorts of attack on the inhibitor. For each, the precursor was lowered into the layer from up to 32 starts, held with its bonds half made, and annealed. The lowest structures were climbed to saddles, or scanned along those bonds. Where the top was low, the precursor was also drawn back out by stages, to look for a higher point on its way in. DFT then converged the best path's top and its products, but didn't follow the path between them. A saddle has a negative curvature in DFT along the reacting bonds, and may have soft unstable motions besides. Where none was reached, the top is a structure that springs held, without the springs' energy, which can lie above or below the true saddle. Where the way in has a top too, the values are for the one whose free energy at 500 K is estimated to be higher, and each rate takes whichever is higher by its own method and temperature. A second learned potential also annealed some of the best structures, and its structure is used where DFT found that clearly lower. A lower pose or path, or another reaction altogether, may exist.", "states": "All of these are r²SCAN+rVV10's, unless a key names another method. An atom's number is its place in the cell, and a bonded neighbour is any atom within about 1.3 times the sum of the covalent radii, which at a saddle can be a mere contact. Energies count from the surface before the step, with any arriving gas far away. A slab's gap and edges are those of the whole thin slab at its k-points, surface states and underside included, so they aren't the material's own. The dipole is the whole cell's, and is positive where its positive end is on top. The room above a site is the mean distance to the inhibitors' nearest heavy atom from points 1.5, 3 and 4.5 Å above it, each counted up to 6 Å. Positions are those of the precursor and the atoms that hold it, with the vacuum along +z.", "rates": "Rates are by transition-state theory, from each named method's energies on r²SCAN+rVV10's structures, with a value for each temperature. The spread is the range of the methods' logarithms. rev-vdW-DF2 and optB88-vdW are close kin, so their agreement shows little. Gases are ideal, with their translation, rigid rotation, symmetry number and spin. Estimated vibrations come from a rule of ours, which turns a gas's rigid motions into soft vibrations and is fitted to calculated ones, so their prefactors are only typical ones. On 919 calculated states, most of them outside that fit, it misses the free energy's thermal part by 12% on average (about 13-fold in a rate at 280 °C), and by far more with bulky ligands, so it's shifted to match a like calculated state where there is one. For a bulky precursor that is bonded or reacting on an insulator's layer, that shift instead comes from fits of ours to how tightly its structure is held, made on about 4,000 calculated states. With each face left out in turn, they miss those states' thermal part by 5% on average (about threefold in a rate at 250 °C). They're less sure in the most crowded states, and at a top that is no saddle. Every site is taken to cover 0.2 nm², to match the calculated one, to ignore its neighbours and to trap each molecule that strikes it while it's empty. Desorption follows from that by detailed balance. “At once” marks a constant over kT/h, about 10¹³ s⁻¹, where this theory fails and no spread is given. A reaction's rate is how fast an unreacted site is converted for good, if that were its only reaction. A product can fall back until its by-product leaves, or until a further step uses it up, which is assumed to take a second. Only the time that a site spends unreacted is counted, so a rate can exceed that step's. The rate includes the wait for a molecule, so it can't exceed the collisions, and methods that all reach that limit may still differ on the barrier. Tunnelling, other conformers and a weakly bound molecule's free gliding are left out, so the spread isn't the whole error. These are single steps on an ideal face, and not rates of growth."}, "known_errors": ["This method's transition states missed our check against measurements: r²SCAN+rVV10 put 18 of 19, mostly of small molecules on silicon and metals, lower against the gas than experiments do, and was off by 0.38 eV on average (76% of their mean size, or 3.7 decades in a rate at 250 °C), and rev-vdW-DF2 by 0.30 eV (59%). A second check judged r²SCAN+rVV10's mean errors by pass marks that we fixed beforehand. Its measurements are mostly of small molecules, and its desorptions mostly of weakly bound ones, near 200 K. The 55 free-energy barriers to desorption from metals were 22% off, mostly too high, which passes, but is no better than guessing one value for all (rev-vdW-DF2 was 30% off, mostly too low, and misses). Without Au and Ag r²SCAN+rVV10's error is 32%, which would miss. The 31 on bare oxides and graphite were 18% off, which passes (rev-vdW-DF2 was 29% off, and misses). The 20 prefactors of desorption were 1.5 decades off, mostly too high, which only just passes, but is no better than guessing one value for all. The 16 free-energy barriers to a first reaction on metals were 26% off, mostly too low, which misses (rev-vdW-DF2 was 26% off, mostly too low, and misses). The 14 free-energy barriers to a layer's decomposition on metals were 51% off, mostly too high, which misses, and is no better than guessing one value for all (rev-vdW-DF2 was 50% off, and misses). The worst was four times too high, in a perfect layer that left its fragments no free site, and 3 more layers gave no value. The 10 chances that a precursor reacts at a collision were 4.2 decades off, too high in 8, which misses, and is no better than guessing one value for all (rev-vdW-DF2 was 4.0 decades off, too high in 8, and misses). About half of those references are our estimates from the dose that saturates a face, whereas the calculation is for its best site. The 12 chances that H₂ or CH₄ reacts at a collision with a metal were 1.6 decades off, too high in 12, which passes (rev-vdW-DF2 was 1.0 decades off, too high in 10, and passes). The 43 full layers' densities were 27% off, which misses. On metals the outcome was right for 42 of 43 molecules that react on heating, and 18 of 27 that leave whole, which misses. Another 5 of its slowest cases hadn't ended. No rate was checked for a precursor of Mo, Ru or Hf, on a native oxide, or for any precursor on a layer.", "The layer is one packing in a small periodic cell, on an ideal slab, and a missing molecule repeats in every cell. A real layer has a range of gaps, and boundaries and dirt, and can spread aside to make room. A co-reactant can also change it, as by hydrolysing a silane's remaining ligands. So these numbers don't say whether a real film grows. No barrier in a layer has been checked against a measurement.", "Forty cases on layers were searched again, from another seed and with twice the effort. In r²SCAN+rVV10, 76 bound states moved by 0.06 eV on average (5% of the binding), and three were lower by 0.2 to 0.9 eV. 126 reactions' tops moved by 0.15 eV (13% of their mean distance from the gas's level): 12 were lower by 0.2 to 1.3 eV, and 14 higher by 0.2 to 1.0. So the fastest rate at 250 °C moved over a hundredfold on 17 of 75 faces. Both searches share their potentials and their rules for sites, and can miss the same path.", "Outside the rates, energies are electronic ones, extrapolated to no smearing, with no zero-point, thermal or entropy terms and no spin–orbit coupling. They hold for this slab and coverage, and the slab's size wasn't varied for this case.", "These are calculated steps on ideal slabs, and no forecast of whether or where a film grows, even where the methods agree. A rule that we built on such steps called 22 of 50 published cases of selective deposition rightly (44%), where always saying “no selectivity” gets 25.", "The Al₂O₃ slab isn't in its lowest form. The values here count from the slab as it was prepared, unless they say otherwise."], "doubts": ["This is one patch of 1.1 nm² of one glass, whose sites differ from each other and from other patches'."], "on_the_full_layer": {"the_layer_alone": {"room_above_the_roomiest_site_Å": 2.6, "gap_eV": {"r²SCAN+rVV10": 2.84, "HSE06-D3(BJ)": 3.72}, "band_edges_from_the_vacuum_eV": {"r²SCAN+rVV10": {"highest_filled": -4.69, "lowest_empty": -1.85}, "HSE06-D3(BJ)": {"highest_filled": -5.14, "lowest_empty": -1.42}}, "dipole_e_Å": 0.87}, "binding": {"value": {"quantity": "adsorption energy of the whole precursor, which is negative where it binds", "eV": {"r²SCAN+rVV10": -0.57, "HSE06-D3(BJ)": -0.58, "optB88-vdW": -0.73, "rev-vdW-DF2": -0.5, "ωB97M-V": -0.65}, "agreement": "The slab's 5 methods with dispersion agree on the sign, and span 0.23 eV, or 40% of r²SCAN+rVV10's value."}, "held_by": "no bond or hydrogen bond, going by distances", "shortest_distances_Å": {"its C to an inhibitor's H": 2.6}, "height_of_its_Ru_above_the_undisturbed_layer's_highest_heavy_atom_Å": 2.5, "bader_charge_of_the_bound_molecule_e": -0.01}, "reactions": [{"sort": "addition of the face's O–H to its tmm ligand and its Ru", "equation": "O–H* + Ru(tmm)(CO)₃ → O–Ru(CO)₃(tmm·H)*"}, {"sort": "loss of its CO to the gas", "equation": "Ru(tmm)(CO)₃ → Ru(tmm)(CO)₂* + CO", "outcome": "DFT converged a saddle.", "doubts": ["Its way in between the inhibitors wasn't followed all the way from the gas, and may have a higher point.", "Its by-product was started where a simple model of dispersion holds it well, so it may bind more strongly elsewhere on the surface.", "Some of these results are doubtful; see the notes after them."], "values": [{"quantity": "energy of the saddle, from the layer and the gas apart", "eV": {"r²SCAN+rVV10": 2.2, "HSE06-D3(BJ)": 2.36, "optB88-vdW": 1.84, "rev-vdW-DF2": 2.27, "ωB97M-V": 1.87}, "agreement": "The slab's 5 methods with dispersion agree on the sign, and span 0.52 eV, or 24% of r²SCAN+rVV10's value."}, {"quantity": "barrier, from the bound precursor to the saddle", "eV": {"r²SCAN+rVV10": 2.77, "HSE06-D3(BJ)": 2.94, "optB88-vdW": 2.56, "rev-vdW-DF2": 2.77, "ωB97M-V": 2.52}, "agreement": "The slab's 5 methods with dispersion span 0.42 eV, or 15% of r²SCAN+rVV10's value."}, {"quantity": "that top less the same reaction's on the clean face, each from its own reactants apart, in its own cell and at its own best site, which needn't be the same one", "eV": {"r²SCAN+rVV10": 1.42, "HSE06-D3(BJ)": 1.61, "optB88-vdW": 1.27, "rev-vdW-DF2": 1.4, "ωB97M-V": 1.16}, "agreement": "The slab's 5 methods with dispersion agree on the sign, and span 0.45 eV, or 32% of r²SCAN+rVV10's value."}, {"quantity": "reaction energy with all the products on the surface, from the layer and the gas apart", "eV": {"r²SCAN+rVV10": 1.56, "HSE06-D3(BJ)": 1.62, "optB88-vdW": 1.19, "rev-vdW-DF2": 1.63, "ωB97M-V": 1.13}, "agreement": "The slab's 5 methods with dispersion agree on the sign, and span 0.50 eV, or 32% of r²SCAN+rVV10's value."}, {"quantity": "reaction energy with its last product in the gas, from the layer and the gas apart", "eV": {"r²SCAN+rVV10": 1.71, "HSE06-D3(BJ)": 1.77, "optB88-vdW": 1.41, "rev-vdW-DF2": 1.77, "ωB97M-V": 1.29}, "agreement": "The slab's 5 methods with dispersion agree on the sign, and span 0.48 eV, or 28% of r²SCAN+rVV10's value."}], "states": [{"state": "the reaction's top", "energy_eV": 2.2, "lengths_Å": {"Ru160–O99": 2.62, "Ru160–C171": 2.87}, "height_of_its_Ru_above_the_undisturbed_layer's_highest_heavy_atom_Å": 0.9, "other_changes_among_the_surface's_own_bonds": "Al74–O76 and Al83–O99 parted", "bonded_neighbours_Å": {"O99": "H100 0.96, Al74 1.76", "Ru160": "C175 1.88, C173 1.89, C162 2.06, C164 2.14, C163 2.29, C161 2.30", "C171": "O172 1.14"}, "bader_charges_e": {"O99": -1.39, "Ru160": 0.89, "C171": 1.13}, "gap_eV": {"r²SCAN+rVV10": 2.63, "HSE06-D3(BJ)": 3.54}, "dipole_e_Å": 0.63}, {"state": "the products on the surface", "energy_eV": 1.56, "lengths_Å": {"Ru160–O99": 2.3, "Ru160–C171": 5.59}, "height_of_its_Ru_above_the_undisturbed_layer's_highest_heavy_atom_Å": 0.5, "other_changes_among_the_surface's_own_bonds": "Al74–O76 and Al83–O99 parted", "bonded_neighbours_Å": {"O99": "H100 0.96, Al74 1.78, Ru160 2.30", "Ru160": "C175 1.87, C173 1.88, C162 2.07, C164 2.16, C163 2.26, C161 2.28, O99 2.30", "C171": "O172 1.13"}, "bader_charges_e": {"O99": -1.38, "Ru160": 0.94, "C171": 1.21}, "gap_eV": {"r²SCAN+rVV10": 2.8, "HSE06-D3(BJ)": 3.64}, "dipole_e_Å": 0.44}, {"state": "the surface without what leaves", "energy_eV": 1.71, "lengths_Å": {"Ru160–O99": 2.3}, "height_of_its_Ru_above_the_undisturbed_layer's_highest_heavy_atom_Å": 0.5, "other_changes_among_the_surface's_own_bonds": "Al74–O76 and Al83–O99 parted", "bonded_neighbours_Å": {"O99": "H100 0.96, Al74 1.78, Ru160 2.30", "Ru160": "C175 1.87, C173 1.88, C162 2.07, C164 2.16, C163 2.26, C161 2.27, O99 2.30"}, "bader_charges_e": {"O99": -1.38, "Ru160": 0.94}, "gap_eV": {"r²SCAN+rVV10": 2.8, "HSE06-D3(BJ)": 3.66}, "dipole_e_Å": 0.44}], "notes_on_the_results": {"doubts": ["Its saddle wasn't followed down to the reactants and the products.", "The search drew one of the face's own O atoms 2.5 Å up, and the energies include that. No barrier to that was calculated.", "The search drew one of the face's own O atoms 2.4 Å up in the products, and the energies include that. No barrier to that was calculated."]}}, {"sort": "an attack at a lone pair of the inhibitor's O", "equation": "[C₅H₇O₂]* + Ru(tmm)(CO)₃ → [C₅H₇O₂]Ru(tmm)(CO)₂* + CO", "outcome": "DFT converged a saddle. On the way in between the inhibitors, the potential found no hump that lay above both its own top of the reaction and a level 1.1 eV under the gas.", "doubts": ["Its by-product was started where a simple model of dispersion holds it well, so it may bind more strongly elsewhere on the surface.", "Some of these results are doubtful; see the notes after them."], "values": [{"quantity": "energy of the saddle, from the layer and the gas apart", "eV": {"r²SCAN+rVV10": 1.29, "HSE06-D3(BJ)": 1.33, "optB88-vdW": 0.96, "rev-vdW-DF2": 1.32, "ωB97M-V": 1.11}, "agreement": "The slab's 5 methods with dispersion agree on the sign, and span 0.37 eV, or 29% of r²SCAN+rVV10's value."}, {"quantity": "barrier, from the bound precursor to the saddle", "eV": {"r²SCAN+rVV10": 1.86, "HSE06-D3(BJ)": 1.91, "optB88-vdW": 1.68, "rev-vdW-DF2": 1.82, "ωB97M-V": 1.76}, "agreement": "The slab's 5 methods with dispersion span 0.23 eV, or 12% of r²SCAN+rVV10's value."}, {"quantity": "reaction energy with all the products on the surface, from the layer and the gas apart", "eV": {"r²SCAN+rVV10": 0.96, "HSE06-D3(BJ)": 0.96, "optB88-vdW": 0.65, "rev-vdW-DF2": 1.02, "ωB97M-V": 0.66}, "agreement": "The slab's 5 methods with dispersion agree on the sign, and span 0.37 eV, or 39% of r²SCAN+rVV10's value."}, {"quantity": "reaction energy with its last product in the gas, from the layer and the gas apart", "eV": {"r²SCAN+rVV10": 1.08, "HSE06-D3(BJ)": 1.09, "optB88-vdW": 0.83, "rev-vdW-DF2": 1.13, "ωB97M-V": 0.78}, "agreement": "The slab's 5 methods with dispersion agree on the sign, and span 0.35 eV, or 32% of r²SCAN+rVV10's value."}], "states": [{"state": "the reaction's top", "energy_eV": 1.29, "lengths_Å": {"Ru160–O120": 2.8, "Ru160–C171": 2.78}, "height_of_its_Ru_above_the_undisturbed_layer's_highest_heavy_atom_Å": 0.9, "bonded_neighbours_Å": {"O120": "C119 1.25", "Ru160": "C173 1.87, C175 1.87, C162 2.07, C164 2.14, C161 2.27, C163 2.29", "C171": "O172 1.13"}, "bader_charges_e": {"O120": -1.21, "Ru160": 0.89, "C171": 1.14}, "gap_eV": {"r²SCAN+rVV10": 2.68, "HSE06-D3(BJ)": 3.52}, "dipole_e_Å": 0.62}, {"state": "the products on the surface", "energy_eV": 0.96, "lengths_Å": {"Ru160–O120": 2.27, "Ru160–C171": 5.14}, "height_of_its_Ru_above_the_undisturbed_layer's_highest_heavy_atom_Å": 0.6, "bonded_neighbours_Å": {"O120": "C119 1.26, Ru160 2.27", "Ru160": "C173 1.86, C175 1.88, C162 2.07, C164 2.16, C161 2.26, C163 2.28, O120 2.27", "C171": "O172 1.13"}, "bader_charges_e": {"O120": -1.21, "Ru160": 0.94, "C171": 1.22}, "gap_eV": {"r²SCAN+rVV10": 2.73, "HSE06-D3(BJ)": 3.59}, "dipole_e_Å": 0.41}, {"state": "the surface without what leaves", "energy_eV": 1.08, "lengths_Å": {"Ru160–O120": 2.27}, "height_of_its_Ru_above_the_undisturbed_layer's_highest_heavy_atom_Å": 0.5, "bonded_neighbours_Å": {"O120": "C119 1.26, Ru160 2.27", "Ru160": "C173 1.87, C175 1.88, C162 2.07, C164 2.16, C161 2.26, C163 2.28, O120 2.27"}, "bader_charges_e": {"O120": -1.21, "Ru160": 0.94}, "gap_eV": {"r²SCAN+rVV10": 2.75, "HSE06-D3(BJ)": 3.61}, "dipole_e_Å": 0.42}], "positions_Å": {"the reaction's top": "C119 3.33 9.00 20.01; O120 3.56 10.17 19.63; Ru160 4.26 12.31 21.28; C161 5.74 10.90 22.28; C162 5.26 11.99 23.06; C163 3.91 11.96 23.51; C164 5.67 13.28 22.55; H165 6.73 10.97 21.85; H166 5.36 9.91 22.45; H167 3.51 12.82 24.02; H168 3.46 11.01 23.76; H169 5.29 14.17 23.04; H170 6.66 13.37 22.12; C171 1.57 11.66 21.58; O172 0.77 12.10 22.26; C173 5.20 12.50 19.67; O174 5.85 12.67 18.74; C175 3.31 13.92 21.08; O176 2.93 15.01 21.08"}, "notes_on_the_results": {"doubts": ["Its saddle wasn't followed down to the reactants and the products."]}}], "rates": {"celsius": [150, 250, 350], "gas_pressure_Pa": 10, "log10_collisions_with_a_site_per_second": [4.2, 4.2, 4.1], "the_whole_molecule": {"vibrations": "estimated", "entropy_of_adsorption_J_per_mol_K_at_250_C_and_1_bar": -184, "desorption": {"log10_rate_constant_per_second": {"r²SCAN+rVV10": [12.0, "at once", "at once"], "rev-vdW-DF2": [12.9, "at once", "at once"], "optB88-vdW": [10.2, 11.7, 12.6], "HSE06-D3(BJ)": [12.0, "at once", "at once"], "ωB97M-V": [11.1, 12.4, "at once"], "spread": [2.7, null, null]}}, "log10_share_of_sites_taken_if_it_did_not_react": {"r²SCAN+rVV10": [-7.8, -8.9, -9.7], "rev-vdW-DF2": [-8.7, -9.7, -10.3], "optB88-vdW": [-6.0, -7.5, -8.5], "HSE06-D3(BJ)": [-7.8, -8.9, -9.6], "ωB97M-V": [-6.9, -8.2, -9.1], "spread": [2.7, 2.2, 1.8]}}, "reactions": [{"equation": "O–H* + Ru(tmm)(CO)₃ → O–Ru(CO)₃(tmm·H)*"}, {"equation": "Ru(tmm)(CO)₃ → Ru(tmm)(CO)₂* + CO", "vibrations": "estimated", "over_its_transition_state_from_the_bound_molecule": {"log10_prefactor_per_second_at_250_C": 12.4, "log10_rate_constant_per_second": {"r²SCAN+rVV10": [-20.4, -14.1, -9.9], "rev-vdW-DF2": [-20.3, -14.1, -9.8], "optB88-vdW": [-17.9, -12.1, -8.2], "HSE06-D3(BJ)": [-22.3, -15.7, -11.2], "ωB97M-V": [-17.3, -11.7, -7.8], "spread": [5.0, 4.0, 3.4]}}, "log10_rate_per_site_per_second_if_it_were_the_only_reaction": {"r²SCAN+rVV10": [-28.2, -23.1, -19.6], "rev-vdW-DF2": [-29.0, -23.7, -20.1], "optB88-vdW": [-23.9, -19.6, -16.6], "HSE06-D3(BJ)": [-30.1, -24.6, -20.8], "ωB97M-V": [-24.2, -19.9, -16.9], "spread": [6.2, 5.0, 4.2]}}, {"equation": "[C₅H₇O₂]* + Ru(tmm)(CO)₃ → [C₅H₇O₂]Ru(tmm)(CO)₂* + CO, where the inhibitor's group is in square brackets", "vibrations": "estimated", "over_its_transition_state_from_the_bound_molecule": {"log10_prefactor_per_second_at_250_C": 12.9, "arrhenius_activation_energy_eV_at_250_C": {"r²SCAN+rVV10": 1.84, "rev-vdW-DF2": 1.79, "optB88-vdW": 1.65, "HSE06-D3(BJ)": 1.88, "ωB97M-V": 1.73}, "log10_rate_constant_per_second": {"r²SCAN+rVV10": [-8.9, -4.7, -1.9], "rev-vdW-DF2": [-8.4, -4.3, -1.6], "optB88-vdW": [-6.7, -3.0, -0.4], "HSE06-D3(BJ)": [-9.4, -5.2, -2.3], "ωB97M-V": [-7.7, -3.8, -1.1], "spread": [2.7, 2.2, 1.9]}}, "log10_reverse_rate_constant_per_second": {"r²SCAN+rVV10": [8.5, 9.2, 9.7], "rev-vdW-DF2": [8.8, 9.5, 9.9], "optB88-vdW": [8.8, 9.5, 9.9], "HSE06-D3(BJ)": [8.0, 8.8, 9.3], "ωB97M-V": [7.0, 8.0, 8.7], "spread": [1.8, 1.5, 1.2]}, "desorption_of_its_by_product": "at once", "log10_chance_that_a_colliding_molecule_reacts_before_it_leaves": {"r²SCAN+rVV10": [-21.0, -17.9, -15.7], "rev-vdW-DF2": [-21.3, -18.2, -16.0], "optB88-vdW": [-17.0, -14.6, -13.0], "HSE06-D3(BJ)": [-21.4, -18.2, -16.0], "ωB97M-V": [-18.8, -16.1, -14.3], "spread": [4.4, 3.6, 3.0]}, "log10_rate_per_site_per_second_if_it_were_the_only_reaction": {"r²SCAN+rVV10": [-16.7, -13.7, -11.6], "rev-vdW-DF2": [-17.1, -14.0, -11.8], "optB88-vdW": [-12.8, -10.5, -8.9], "HSE06-D3(BJ)": [-17.2, -14.1, -11.9], "ωB97M-V": [-14.6, -12.0, -10.1], "spread": [4.4, 3.6, 3.0]}}]}}, "on_the_layer_with_one_molecule_missing": {"the_layer_alone": {"room_above_the_roomiest_site_Å": 3.0, "gap_eV": {"r²SCAN+rVV10": 3.04, "HSE06-D3(BJ)": 4.13}, "band_edges_from_the_vacuum_eV": {"r²SCAN+rVV10": {"highest_filled": -4.82, "lowest_empty": -1.78}, "HSE06-D3(BJ)": {"highest_filled": -5.51, "lowest_empty": -1.37}}, "dipole_e_Å": 0.96}, "binding": {"value": {"quantity": "adsorption energy of the whole precursor, which is negative where it binds", "eV": {"r²SCAN+rVV10": -0.46, "HSE06-D3(BJ)": -0.47, "optB88-vdW": -0.61, "rev-vdW-DF2": -0.36, "ωB97M-V": -0.52}, "agreement": "The slab's 5 methods with dispersion agree on the sign, and span 0.25 eV, or 54% of r²SCAN+rVV10's value."}, "held_by": "hydrogen bonding of its O to the face's H", "shortest_distances_Å": {"its O to the face's H": 2.26}, "height_of_its_Ru_above_the_undisturbed_layer's_highest_heavy_atom_Å": 1.2, "bader_charge_of_the_bound_molecule_e": -0.01}, "reactions": [{"sort": "addition of the face's O–H to its tmm ligand and its Ru", "equation": "O–H* + Ru(tmm)(CO)₃ → O–Ru(CO)₃(tmm·H)*"}, {"sort": "loss of its CO to the gas", "equation": "Ru(tmm)(CO)₃ → Ru(tmm)(CO)₂* + CO", "outcome": "DFT converged a saddle. On the way in between the inhibitors, the potential found no hump that lay above both its own top of the reaction and a level 1.1 eV under the gas.", "doubts": ["Some of these results are doubtful; see the notes after them."], "values": [{"quantity": "energy of the saddle, from the layer and the gas apart", "eV": {"r²SCAN+rVV10": 1.69, "HSE06-D3(BJ)": 1.81, "optB88-vdW": 1.46, "rev-vdW-DF2": 1.92, "ωB97M-V": 1.38}, "agreement": "The slab's 5 methods with dispersion agree on the sign, and span 0.54 eV, or 32% of r²SCAN+rVV10's value."}, {"quantity": "barrier, from the bound precursor to the saddle", "eV": {"r²SCAN+rVV10": 2.15, "HSE06-D3(BJ)": 2.28, "optB88-vdW": 2.07, "rev-vdW-DF2": 2.29, "ωB97M-V": 1.9}, "agreement": "The slab's 5 methods with dispersion span 0.39 eV, or 18% of r²SCAN+rVV10's value."}, {"quantity": "that top less the same reaction's on the clean face, each from its own reactants apart, in its own cell and at its own best site, which needn't be the same one", "eV": {"r²SCAN+rVV10": 0.9, "HSE06-D3(BJ)": 1.06, "optB88-vdW": 0.9, "rev-vdW-DF2": 1.05, "ωB97M-V": 0.67}, "agreement": "The slab's 5 methods with dispersion agree on the sign, and span 0.39 eV, or 43% of r²SCAN+rVV10's value."}, {"quantity": "reaction energy with all the products on the surface, from the layer and the gas apart", "eV": {"r²SCAN+rVV10": 1.44, "HSE06-D3(BJ)": 1.56, "optB88-vdW": 1.28, "rev-vdW-DF2": 1.75, "ωB97M-V": 1.05}, "agreement": "The slab's 5 methods with dispersion agree on the sign, and span 0.70 eV, or 49% of r²SCAN+rVV10's value."}, {"quantity": "reaction energy with its last product in the gas, from the layer and the gas apart", "eV": {"r²SCAN+rVV10": 1.51, "HSE06-D3(BJ)": 1.6, "optB88-vdW": 1.41, "rev-vdW-DF2": 1.76, "ωB97M-V": 1.14}, "agreement": "The slab's 5 methods with dispersion agree on the sign, and span 0.62 eV, or 41% of r²SCAN+rVV10's value."}], "states": [{"state": "the reaction's top", "energy_eV": 1.69, "lengths_Å": {"Ru148–O103": 3.02, "Ru148–C159": 2.97}, "height_of_its_Ru_above_the_undisturbed_layer's_highest_heavy_atom_Å": -0.7, "bonded_neighbours_Å": {"O103": "H104 0.96, Al72 1.85", "Ru148": "C163 1.86, C161 1.89, C150 2.08, C152 2.12, C151 2.26, C149 2.33", "C159": "O160 1.13"}, "bader_charges_e": {"O103": -1.35, "Ru148": 0.88, "C159": 1.18}, "gap_eV": {"r²SCAN+rVV10": 2.91, "HSE06-D3(BJ)": 3.86}, "dipole_e_Å": 0.76}, {"state": "the products on the surface", "energy_eV": 1.44, "lengths_Å": {"Ru148–O103": 2.33, "Ru148–C159": 4.33}, "height_of_its_Ru_above_the_undisturbed_layer's_highest_heavy_atom_Å": -1.2, "bonded_neighbours_Å": {"O103": "H104 0.96, Al72 1.91, Ru148 2.33", "Ru148": "C163 1.86, C161 1.89, C150 2.07, C152 2.16, C151 2.26, C149 2.30, O103 2.33", "C159": "O160 1.13"}, "bader_charges_e": {"O103": -1.34, "Ru148": 0.93, "C159": 1.23}, "gap_eV": {"r²SCAN+rVV10": 2.66, "HSE06-D3(BJ)": 3.58}, "dipole_e_Å": 0.43}, {"state": "the surface without what leaves", "energy_eV": 1.51, "lengths_Å": {"Ru148–O103": 2.25}, "height_of_its_Ru_above_the_undisturbed_layer's_highest_heavy_atom_Å": -1.4, "bonded_neighbours_Å": {"O103": "H104 0.96, Al72 1.88, Ru148 2.25", "Ru148": "C163 1.87, C161 1.88, C150 2.06, C152 2.17, C149 2.25, C151 2.26, O103 2.25"}, "bader_charges_e": {"O103": -1.34, "Ru148": 0.94}, "gap_eV": {"r²SCAN+rVV10": 2.64, "HSE06-D3(BJ)": 3.6}, "dipole_e_Å": 0.47}], "notes_on_the_results": {"doubts": ["Its saddle wasn't followed down to the reactants and the products."]}}, {"sort": "an attack at a lone pair of the inhibitor's O", "equation": "[C₅H₇O₂]* + Ru(tmm)(CO)₃ → [C₅H₇O₂]Ru(tmm)(CO)₂* + CO", "outcome": "DFT converged a saddle. On the way in between the inhibitors, the potential found no hump that lay above both its own top of the reaction and a level 1.1 eV under the gas.", "doubts": ["Some of these results are doubtful; see the notes after them."], "values": [{"quantity": "energy of the saddle, from the layer and the gas apart", "eV": {"r²SCAN+rVV10": 1.49, "HSE06-D3(BJ)": 1.47, "optB88-vdW": 1.23, "rev-vdW-DF2": 1.51, "ωB97M-V": 1.3}, "agreement": "The slab's 5 methods with dispersion agree on the sign, and span 0.28 eV, or 19% of r²SCAN+rVV10's value."}, {"quantity": "barrier, from the bound precursor to the saddle", "eV": {"r²SCAN+rVV10": 1.94, "HSE06-D3(BJ)": 1.94, "optB88-vdW": 1.83, "rev-vdW-DF2": 1.88, "ωB97M-V": 1.82}, "agreement": "The slab's 5 methods with dispersion span 0.12 eV, or 6% of r²SCAN+rVV10's value."}, {"quantity": "reaction energy with all the products on the surface, from the layer and the gas apart", "eV": {"r²SCAN+rVV10": 0.86, "HSE06-D3(BJ)": 0.79, "optB88-vdW": 0.59, "rev-vdW-DF2": 0.86, "ωB97M-V": 0.67}, "agreement": "The slab's 5 methods with dispersion agree on the sign, and span 0.27 eV, or 31% of r²SCAN+rVV10's value."}, {"quantity": "reaction energy with its last product in the gas, from the layer and the gas apart", "eV": {"r²SCAN+rVV10": 0.99, "HSE06-D3(BJ)": 0.93, "optB88-vdW": 0.78, "rev-vdW-DF2": 0.99, "ωB97M-V": 0.79}, "agreement": "The slab's 5 methods with dispersion agree on the sign, and span 0.21 eV, or 21% of r²SCAN+rVV10's value."}], "states": [{"state": "the reaction's top", "energy_eV": 1.49, "lengths_Å": {"Ru148–O112": 2.64, "Ru148–C159": 2.96}, "height_of_its_Ru_above_the_undisturbed_layer's_highest_heavy_atom_Å": 1.3, "other_changes_among_the_surface's_own_bonds": "Al74–O78 formed, and Al74–O112 parted", "bonded_neighbours_Å": {"O112": "C110 1.24", "Ru148": "C161 1.88, C163 1.88, C150 2.07, C152 2.13, C149 2.26, C151 2.31", "C159": "O160 1.13"}, "bader_charges_e": {"O112": -1.2, "Ru148": 0.9, "C159": 1.17}, "gap_eV": {"r²SCAN+rVV10": 2.56, "HSE06-D3(BJ)": 3.57}, "dipole_e_Å": 0.11}, {"state": "the products on the surface", "energy_eV": 0.86, "lengths_Å": {"Ru148–O112": 2.15, "Ru148–C159": 5.29}, "height_of_its_Ru_above_the_undisturbed_layer's_highest_heavy_atom_Å": 1.1, "other_changes_among_the_surface's_own_bonds": "Al74–O78 formed, and Al74–O112 parted", "bonded_neighbours_Å": {"O112": "C110 1.25, Ru148 2.15", "Ru148": "C163 1.87, C161 1.87, C150 2.07, C152 2.18, C151 2.25, C149 2.26, O112 2.15", "C159": "O160 1.13"}, "bader_charges_e": {"O112": -1.19, "Ru148": 0.98, "C159": 1.21}, "gap_eV": {"r²SCAN+rVV10": 2.54, "HSE06-D3(BJ)": 3.41}, "dipole_e_Å": 0.02}, {"state": "the surface without what leaves", "energy_eV": 0.99, "lengths_Å": {"Ru148–O112": 2.16}, "height_of_its_Ru_above_the_undisturbed_layer's_highest_heavy_atom_Å": 1.0, "other_changes_among_the_surface's_own_bonds": "Al74–O78 formed, and Al74–O112 parted", "bonded_neighbours_Å": {"O112": "C110 1.25, Ru148 2.16", "Ru148": "C163 1.87, C161 1.88, C150 2.07, C152 2.18, C151 2.25, C149 2.26, O112 2.16"}, "bader_charges_e": {"O112": -1.19, "Ru148": 0.97}, "gap_eV": {"r²SCAN+rVV10": 2.59, "HSE06-D3(BJ)": 3.46}, "dipole_e_Å": 0.03}], "positions_Å": {"the reaction's top": "C110 11.00 2.90 20.07; O112 9.82 3.27 19.95; Ru148 7.83 2.82 21.63; C149 8.22 2.25 23.78; C150 6.96 1.85 23.24; C151 6.94 0.79 22.29; C152 6.11 2.96 22.89; H153 8.25 3.09 24.46; H154 8.99 1.50 23.94; H155 6.00 0.58 21.80; H156 7.61 -0.05 22.42; H157 5.18 2.75 22.39; H158 6.11 3.84 23.52; C159 9.81 0.64 21.42; O160 10.13 -0.23 22.08; C161 8.34 4.62 21.77; O162 8.61 5.73 21.91; C163 6.99 2.85 19.95; O164 6.43 2.80 18.95"}, "notes_on_the_results": {"doubts": ["Its saddle wasn't followed down to the reactants and the products."]}}], "rates": {"celsius": [150, 250, 350], "gas_pressure_Pa": 10, "log10_collisions_with_a_site_per_second": [4.2, 4.2, 4.1], "the_whole_molecule": {"vibrations": "estimated", "entropy_of_adsorption_J_per_mol_K_at_250_C_and_1_bar": -184, "desorption": {"log10_rate_constant_per_second": {"r²SCAN+rVV10": ["at once", "at once", "at once"], "rev-vdW-DF2": ["at once", "at once", "at once"], "optB88-vdW": [11.7, 12.8, "at once"], "HSE06-D3(BJ)": ["at once", "at once", "at once"], "ωB97M-V": [12.6, "at once", "at once"]}}, "log10_share_of_sites_taken_if_it_did_not_react": {"r²SCAN+rVV10": [-9.2, -10.1, -10.6], "rev-vdW-DF2": [-10.3, -11.0, -11.4], "optB88-vdW": [-7.4, -8.6, -9.4], "HSE06-D3(BJ)": [-9.1, -9.9, -10.5], "ωB97M-V": [-8.4, -9.4, -10.1], "spread": [2.9, 2.4, 2.0]}}, "reactions": [{"equation": "O–H* + Ru(tmm)(CO)₃ → O–Ru(CO)₃(tmm·H)*"}, {"equation": "Ru(tmm)(CO)₃ → Ru(tmm)(CO)₂* + CO", "vibrations": "estimated", "over_its_transition_state_from_the_bound_molecule": {"log10_prefactor_per_second_at_250_C": 12.4, "log10_rate_constant_per_second": {"r²SCAN+rVV10": [-12.9, -8.1, -4.8], "rev-vdW-DF2": [-14.6, -9.4, -5.9], "optB88-vdW": [-12.0, -7.3, -4.2], "HSE06-D3(BJ)": [-14.5, -9.4, -5.9], "ωB97M-V": [-10.0, -5.7, -2.8], "spread": [4.6, 3.7, 3.1]}}, "log10_rate_per_site_per_second_if_it_were_the_only_reaction": {"r²SCAN+rVV10": [-22.1, -18.1, -15.4], "rev-vdW-DF2": [-24.9, -20.4, -17.3], "optB88-vdW": [-19.4, -16.0, -13.6], "HSE06-D3(BJ)": [-23.6, -19.3, -16.4], "ωB97M-V": [-18.4, -15.1, -12.9], "spread": [6.5, 5.3, 4.4]}}, {"equation": "[C₅H₇O₂]* + Ru(tmm)(CO)₃ → [C₅H₇O₂]Ru(tmm)(CO)₂* + CO, where the inhibitor's group is in square brackets", "vibrations": "estimated", "over_its_transition_state_from_the_bound_molecule": {"log10_prefactor_per_second_at_250_C": 13.2, "arrhenius_activation_energy_eV_at_250_C": {"r²SCAN+rVV10": 1.9, "rev-vdW-DF2": 1.84, "optB88-vdW": 1.79, "HSE06-D3(BJ)": 1.9, "ωB97M-V": 1.78}, "log10_rate_constant_per_second": {"r²SCAN+rVV10": [-9.5, -5.1, -2.2], "rev-vdW-DF2": [-8.6, -4.5, -1.6], "optB88-vdW": [-8.1, -4.1, -1.3], "HSE06-D3(BJ)": [-9.4, -5.1, -2.2], "ωB97M-V": [-8.0, -4.0, -1.2], "spread": [1.5, 1.1, 1.0]}}, "log10_reverse_rate_constant_per_second": {"r²SCAN+rVV10": [4.8, 6.2, 7.1], "rev-vdW-DF2": [4.5, 5.9, 6.9], "optB88-vdW": [4.6, 6.0, 7.0], "HSE06-D3(BJ)": [4.2, 5.7, 6.7], "ωB97M-V": [4.7, 6.1, 7.1], "spread": [0.6, 0.5, 0.4]}, "desorption_of_its_by_product": "at once", "log10_chance_that_a_colliding_molecule_reacts_before_it_leaves": {"r²SCAN+rVV10": [-22.9, -19.4, -16.9], "rev-vdW-DF2": [-23.2, -19.6, -17.1], "optB88-vdW": [-19.8, -16.9, -14.8], "HSE06-D3(BJ)": [-22.7, -19.2, -16.8], "ωB97M-V": [-20.6, -17.6, -15.4], "spread": [3.4, 2.7, 2.3]}, "log10_rate_per_site_per_second_if_it_were_the_only_reaction": {"r²SCAN+rVV10": [-18.7, -15.2, -12.8], "rev-vdW-DF2": [-19.0, -15.4, -13.0], "optB88-vdW": [-15.6, -12.7, -10.7], "HSE06-D3(BJ)": [-18.5, -15.1, -12.7], "ωB97M-V": [-16.4, -13.4, -11.3], "spread": [3.4, 2.7, 2.3]}}]}}, "run_times": ["annealing of the layer with the learned potential PET-MAD and D3(BJ), 2 runs (147 to 159 atoms): 314 to 582 s each on 16 vCPUs (AMD EPYC, Intel Xeon).", "search for the precursor's poses on the layer with the learned potential PET-MAD and D3(BJ), 2 runs (164 to 176 atoms): 923 to 1,050 s each on 16 vCPUs (AMD EPYC).", "search for the precursor's reaction in the layer with the learned potential PET-MAD and D3(BJ), 6 runs (164 to 176 atoms): 2,883 to 4,765 s each on 16 vCPUs (AMD EPYC).", "r²SCAN+rVV10 relaxation of a molecule in the DFT code, with the learned potential PET-MAD choosing the steps, 2 runs (2 to 17 atoms): 14 to 42 s each on 8 vCPUs (AMD EPYC).", "r²SCAN+rVV10 single point of a molecule in the DFT code, with a search for lower electronic states, 2 runs (2 to 17 atoms): 18 to 45 s each on 8 vCPUs (AMD EPYC).", "r²SCAN+rVV10 relaxation, with the learned potential PET-MAD choosing the steps, 29 runs (147 to 176 atoms): 28 to 170 s each on 16 vCPUs (AMD EPYC).", "anneals by molecular dynamics, and relaxations with a learned potential, and not DFT, 10 runs (164 to 176 atoms): 99 to 178 s each on one shared H100.", "r²SCAN+rVV10 single point, with a search for lower electronic states, 22 runs (147 to 176 atoms): 76 to 171 s each on 16 vCPUs (AMD EPYC, Intel Xeon).", "r²SCAN+rVV10 search for a saddle in the DFT code, with the learned potential PET-MAD choosing the steps, 8 runs (164 to 176 atoms): 127 to 521 s each on 16 vCPUs (AMD EPYC, Intel Xeon).", "rev-vdW-DF2 single point, with a search for lower electronic states, 4 runs (147 to 176 atoms): 45 to 88 s each on 16 vCPUs (AMD EPYC).", "optB88-vdW single point, with a search for lower electronic states, 4 runs (147 to 176 atoms): 43 to 76 s each on 16 vCPUs (AMD EPYC, Intel Xeon).", "HSE06-D3(BJ) single point, with a search for lower electronic states, 3 runs (159 to 176 atoms): 169 to 259 s each on 16 vCPUs (AMD EPYC).", "ωB97M-V single point, with a search for lower electronic states, 3 runs (159 to 176 atoms): 582 to 1,025 s each on 16 vCPUs (AMD EPYC, Intel Xeon).", "rev-vdW-DF2 single point of a molecule in the DFT code, with a search for lower electronic states, 2 runs (2 to 17 atoms): 12 to 36 s each on 8 vCPUs (AMD EPYC).", "optB88-vdW single point of a molecule in the DFT code, with a search for lower electronic states, 2 runs (2 to 17 atoms): 10 to 38 s each on 8 vCPUs (AMD EPYC).", "HSE06-D3(BJ) single point of a molecule in the DFT code, with a search for lower electronic states (17 atoms): 16 s on one H200.", "ωB97M-V single point of a molecule in the DFT code, with a search for lower electronic states (17 atoms): 24 s on one H200.", "HSE06-D3(BJ) single point of a molecule in the DFT code, with a search for lower electronic states (2 atoms): 11 s on 8 vCPUs (AMD EPYC).", "ωB97M-V single point of a molecule in the DFT code, with a search for lower electronic states (2 atoms): 28 s on 8 vCPUs (AMD EPYC).", "rev-vdW-DF2 single points on 9 structures in the DFT code, with a search for lower electronic states, 2 runs (164 to 176 atoms): 519 s each on 16 vCPUs (AMD EPYC).", "optB88-vdW single points on 9 structures in the DFT code, with a search for lower electronic states, 2 runs (164 to 176 atoms): 496 to 550 s each on 16 vCPUs (AMD EPYC).", "HSE06-D3(BJ) single points on 9 structures in the DFT code, with a search for lower electronic states (176 atoms): 2,683 s on 16 vCPUs (AMD EPYC).", "ωB97M-V single points on 9 structures in the DFT code, with a search for lower electronic states (176 atoms): 9,111 s on 16 vCPUs (AMD EPYC).", "HSE06-D3(BJ) single point, with a search for lower electronic states (147 atoms): 17 s on one H100.", "ωB97M-V single point, with a search for lower electronic states (147 atoms): 27 s on one H100.", "HSE06-D3(BJ) single points on 9 structures in the DFT code, with a search for lower electronic states (164 atoms): 109 s on one H200.", "ωB97M-V single points on 9 structures in the DFT code, with a search for lower electronic states (164 atoms): 232 s on one H200."]}